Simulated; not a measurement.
{"formula": "K5ThF9", "space_group": "Cmc2_1", "property": "piezoelectric response", "method": {"name": "r²SCAN, from the Berry phases and stresses of strained cells, the Born charges and the vibrations at Γ, at 0 K", "program": "dft", "known_error": "In our tests of r²SCAN on three crystals like wurtzite, d₃₃ was 2 to 20% from the measured one, and a soft crystal's coefficients, or those whose electrons' and atoms' parts largely cancel, can be much further off."}, "notes": ["The coefficients are the independent ones of one domain, in Voigt's notation, with x along a and y in the plane of a and b. e is for a held strain, and d for a free crystal. Both change sign in the inverted crystal.", "The values leave out spin–orbit coupling.", "The remaining notes are on the crystal's structure and ground state.", "The gap of a halide in r²SCAN is typically 25 to 35% too narrow, by our tests."], "values": {"largest_longitudinal_e_C_per_m2": 0.17, "largest_longitudinal_d_pC_per_N": 4.3, "largest_shear_d_pC_per_N": 7.7, "size_of_hydrostatic_d_pC_per_N": 3.1, "largest_longitudinal_g_mV_m_per_N": 56.8, "largest_thickness_coupling_k2_percent": 0.7, "largest_shear_thickness_coupling_k2_percent": 0.8, "largest_clamped_film_e31f_C_per_m2": 0.2, "largest_harvesting_figure_GPa": 0.37, "e_C_per_m2": {"e15": 0.02, "e24": 0.08, "e31": -0.06, "e32": 0.24, "e33": 0.07}, "d_pC_per_N": {"d15": 1.1, "d24": 5.7, "d31": -3.2, "d32": 4.5, "d33": 1.9}, "elastic_constants_GPa": {"C11": 68.5, "C12": 24.2, "C13": 26.3, "C22": 61.9, "C23": 19.5, "C33": 34.4, "C44": 14.0, "C55": 14.8, "C66": 19.7}}, "structure": {"cell": {"a": 7.865, "b": 12.745, "c": 10.553}, "sites": [["K", "4a", 0, 0.0779, 0], ["K", "8b", 0.2406, 0.1398, 0.3432], ["K", "8b", 0.2487, 0.3979, 0.1895], ["Th", "4a", 0, 0.338, 0.5421], ["F", "4a", 0, 0.0204, 0.2503], ["F", "4a", 0, 0.1495, 0.5143], ["F", "4a", 0, 0.2503, 0.7439], ["F", "4a", 0, 0.3021, 0.3279], ["F", "4a", 0, 0.4576, 0.7064], ["F", "8b", 0.1833, 0.4713, 0.4739], ["F", "8b", 0.2246, 0.2222, 0.0609]], "relaxed_in": "r²SCAN", "starting_structure": "a measured one from the Crystallography Open Database"}, "ground_state": {"method": "r²SCAN", "program": "dft", "energy_above_hull_meV_per_atom": 3, "magnetic_order": "none"}, "notes_on_the_results": {"notes": ["The longitudinal e is largest in size along (x, y, z) = (0.00, 0.77, 0.63), at +0.17 C/m². Of that, 0.00 comes from the electrons with the atoms held, and +0.17 from the atoms' shifts.", "A plate's most nearly longitudinal thickness vibration has a coupling k² of up to 0.7%, with the plate's normal along (x, y, z) = (0.00, 0.74, 0.67). Along it, the static permittivity with the cell held is 9.1, and the stiffness against stretching is 49 GPa. A shear thickness vibration's k² is up to 0.8%, with the normal along b. Its motion is along (x, y, z) = (0.00, 0.00, 1.00), with an e of 0.08 C/m² in size and a stiffness at zero field of 14.0 GPa. The static permittivity along that normal is 6.7.", "In a film that its substrate holds in the plane, the transverse coefficient e₃₁,f, which is the charge on its faces for a stretch in the plane, is up to 0.20 C/m² in size, with the film's normal along c. With that normal, e₃₁,f is +0.20 C/m² for a stretch along (x, y, z) = (0.00, 1.00, 0.00), against −0.11 for one across that. Of the +0.20, +0.01 comes from the electrons with the atoms held, and +0.19 from the atoms' shifts, to which the vibration at 65 cm⁻¹ (53% K, 36% F and 10% Th, by kinetic energy) gives +0.15. The harvesting figure e₃₁,f²/ε is up to 0.37 GPa, with the normal along c, where the film's relative permittivity is 11.9.", "In size, the largest longitudinal d is 4.3 pC/N, along (x, y, z) = (0.00, 0.77, 0.64). The largest voltage coefficient g of a plate with electrodes on its faces, which is d over the free crystal's permittivity, both along its normal, is 56.8 mV m/N, along (x, y, z) = (0.00, 0.84, 0.54). The largest shear coefficient of any cut is 7.7 pC/N in size, with the field along c, and the shear in the plane normal to the field. The hydrostatic coefficient, which is the polarisation that an equal pressure on all sides gives, is 3.1 pC/N in size. For a field along the polar axis, in whichever sense gives the larger result, the least of the three principal strain coefficients is −3.2 pC/N."]}, "run_times": {"this_property": ["r²SCAN DFPT Γ-point phonons, permittivity and Born charges with their ground state (30 atoms, 3×3×3 k-mesh, further k-points of its own for the field's response): 7 s on one H100 GPU.", "r²SCAN single point with Berry-phase polarisation (30 atoms, 48 k-points): 72 s on 4 vCPUs (Intel Xeon).", "r²SCAN single point with Berry-phase polarisation, 6 runs (30 atoms, 48 k-points): 22 to 37 s each on 16 vCPUs (Intel Xeon), summing to 2.7 min.", "Together these used 49 vCPU-minutes and 7 s of an H100."]}}